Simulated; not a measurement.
{"material": "amorphous SiO₂/largely crystalline HfO₂ with an oxide layer of 75% Mg and 25% V", "family": "dipole layers between amorphous silica and largely crystalline hafnia", "design": {"dopant": "V", "codopant": "Mg", "share": 75}, "added_cations_1e14_per_cm2": {"Mg": 5.44, "V": 1.81}, "method": "Learned potentials made this structure. NEP89 quenched the two films, and PET-MAD relaxed them, and then, with every mass set to 25 u, melted the middle of the stack at 5000 K, held it at 3200 K for 4.5 ps, cooled it to 1400 K in 9 ps and then to 100 K, and relaxed it. r²SCAN at 500 eV (PAW, Γ point, dipole correction) then relaxed it for up to 12 steps, towards 0.12 eV/Å. Atoms tagged 0 stayed where the potentials put them, and those tagged 2 moved as one body. The undoped stacks' and crystalline oxides' values were calculated beforehand in the DFT code, with the same PAW files. A threshold shift is the vacuum step of a blank, which is the same stack with a layer of HfO₂, less this stack's.", "check_against_measurements": "This method missed its check: for six elements, differences between mean shifts were 0.32 V off, where 0.25 was allowed and predicting no change gives 0.44. That supports a large change's direction, and not its size. The other quantities are unchecked. No measured shift was compared for V.", "limits": "There is no silicon channel, gate metal or fixed charge, and the layer was put at the interface by hand. The potentials have no explicit long-range electrostatics. PET-MAD's energies favour large dipoles more than r²SCAN's do, so it probably exaggerates differences between layers. The slab's free faces can set its gap. The melt's height is fixed by an assumed volume for each oxide, which the added thickness mostly repeats.", "note": "This is one small glass. Its step scatters from glass to glass by 0.6 to 1.2 V, depending on the layer, so only the mean of many is a prediction. A state's shares are as the DFT code divides it among the atoms, and another division would give other shares.", "zero_of_the_shifts": "The blank only adds HfO₂ to HfO₂, which should shift nothing, yet its vacuum step lies 0.26 ± 0.05 V from that of the stack with no layer, for an unknown cause. So the zero of these shifts is unsure by about that much, and those from the blank were mostly more negative than the measured ones.", "threshold_shift_of_all_cells_V": {"mean": -0.298, "standard_error": 0.081, "cells": 127, "mean_from_the_stack_with_no_layer": -0.029}, "r2SCAN": {"vacuum_step_hafnia_less_silica_eV": -0.995, "slab_gap_eV": 2.828, "highest_filled_state_shares": {"O": 0.95, "Si": 0.0, "Hf": 0.05, "V": 0.0, "Mg": 0.0}, "lowest_empty_state_shares": {"O": 0.29, "Si": 0.01, "Hf": 0.03, "V": 0.67, "Mg": 0.01}, "threshold_shift_V": -0.707, "largest_force_left_eV_per_angstrom": 0.108, "dopants": {"Mg": {"effective_coordination_number": 4.01, "oxygen_bond_angstrom": 2.001, "share_of_its_oxygens_on_Si": 0.5, "share_of_its_oxygens_on_Hf": 0.58}, "V": {"effective_coordination_number": 3.95, "oxygen_bond_angstrom": 1.706, "share_of_its_oxygens_on_Si": 0.12, "share_of_its_oxygens_on_Hf": 0.5}}, "Si_O_Si_bridges": 42, "oxygens_on_one_Si": 12, "O_O_bonds": 0}, "structure_from_the_learned_potentials": {"cell_angstrom": [10.5, 10.5, 28.0], "elements": "O O O O O Si Si Si Si O Si Si O O O O O O O O Si Si O O Si Si O O O O Si O O Si Si O O Si O O Si Si Si Si O Si O O O O O O Si Si O O O Si O O O O O Si O O O O O Si O O Hf O Hf Hf Hf Hf O O O O O O O O O O O Hf O O O O O O O O O O O O O O Hf Hf Hf O O O O O Hf Hf Hf O O O O O Hf Hf Hf Hf Hf Hf O Hf O Hf Hf O O O O O Hf Hf O O Hf O O O O O V Mg O O O O Mg Mg Mg O O O O O V Mg Mg", "tags": "0110100111100100111001010110001111000011111110111000011100000000001110012211112111212112212221211212122112122121212112121221222211221111212221121111111111111111111", "positions_angstrom": [[1.5, 6.109, 8.477], [2.306, 1.205, 12.098], [1.006, 9.649, 11.266], [9.453, 1.032, 5.15], [0.131, 7.808, 12.893], [4.208, 8.184, 6.155], [9.647, 2.476, 5.945], [10.184, 8.039, 14.551], [10.25, 8.629, 11.47], [3.609, 9.829, 10.547], [7.489, 4.047, 9.46], [3.072, 6.487, 8.344], [7.533, 4.379, 7.846], [10.032, 4.684, 12.315], [8.498, 3.562, 5.532], [2.8, 2.696, 7.469], [2.026, 1.164, 9.657], [1.045, 3.349, 10.699], [3.937, 7.876, 12.137], [9.347, 2.106, 7.508], [7.524, 4.675, 6.26], [10.126, 4.209, 10.738], [7.769, 8.031, 7.589], [2.413, 3.477, 12.95], [6.704, 9.218, 7.619], [0.053, 6.703, 8.87], [8.564, 7.708, 14.571], [3.265, 4.152, 5.385], [8.193, 6.123, 5.876], [9.105, 8.671, 5.349], [2.336, 2.767, 11.515], [3.814, 2.835, 10.747], [9.101, 0.538, 9.63], [5.417, 2.495, 10.781], [9.963, 10.041, 5.662], [0.976, 9.902, 5.142], [5.645, 8.907, 6.434], [2.952, 1.328, 8.334], [5.79, 0.846, 10.796], [0.696, 3.646, 14.999], [6.299, 4.901, 12.022], [3.614, 6.454, 11.343], [2.21, 0.102, 10.89], [2.228, 3.874, 14.508], [9.942, 5.373, 9.594], [2.338, 2.895, 5.913], [3.224, 2.932, 15.36], [3.812, 6.709, 9.764], [7.072, 5.203, 10.59], [3.351, 7.867, 7.508], [0.69, 3.065, 5.78], [9.98, 10.101, 7.284], [4.397, 5.188, 6.023], [4.954, 10.308, 9.778], [5.936, 9.213, 9.127], [6.091, 3.253, 12.047], [5.934, 4.643, 5.82], [2.359, 10.478, 5.757], [3.961, 5.355, 7.591], [3.424, 9.337, 5.335], [2.252, 0.192, 7.389], [2.692, 1.472, 5.162], [4.458, 0.77, 8.598], [8.807, 7.499, 6.482], [10.143, 7.243, 7.345], [4.354, 6.725, 5.408], [10.32, 7.802, 10.059], [8.791, 3.35, 10.234], [6.215, 3.012, 9.48], [9.003, 0.622, 8.065], [7.481, 0.161, 7.636], [4.453, 10.324, 13.313], [3.949, 4.949, 22.429], [5.099, 3.198, 22.854], [8.124, 8.342, 18.674], [2.951, 6.73, 15.943], [0.292, 10.017, 17.177], [5.849, 10.108, 17.223], [10.349, 3.208, 22.858], [6.082, 8.204, 13.933], [4.367, 9.265, 18.145], [9.274, 2.971, 18.397], [2.657, 3.206, 22.805], [0.009, 9.509, 15.096], [5.42, 4.949, 21.04], [9.253, 6.579, 19.009], [9.67, 4.953, 17.083], [5.419, 8.451, 21.038], [10.346, 10.207, 22.853], [4.944, 2.621, 16.603], [7.904, 10.205, 22.803], [7.946, 8.455, 20.846], [5.42, 1.452, 21.035], [0.502, 6.788, 15.19], [2.654, 10.202, 22.8], [9.124, 10.439, 18.27], [1.811, 5.178, 17.021], [2.698, 1.458, 20.845], [6.532, 1.611, 17.342], [2.697, 8.456, 20.841], [7.012, 5.343, 13.432], [5.096, 10.201, 22.85], [5.094, 6.699, 22.853], [7.108, 5.465, 16.805], [2.747, 8.448, 18.773], [1.285, 10.208, 21.327], [0.44, 3.299, 17.258], [7.948, 4.954, 20.848], [10.345, 6.704, 22.854], [4.31, 3.823, 18.001], [7.902, 6.708, 22.804], [4.315, 0.764, 16.35], [6.538, 3.202, 21.328], [7.952, 1.55, 18.798], [1.288, 3.208, 21.33], [9.595, 8.255, 17.252], [6.763, 6.68, 19.212], [7.949, 1.457, 20.847], [6.771, 10.142, 19.111], [7.906, 3.205, 22.805], [0.195, 6.613, 17.536], [3.947, 8.45, 22.426], [9.197, 8.454, 22.431], [8.094, 4.914, 18.57], [6.534, 6.701, 21.329], [9.2, 4.954, 22.432], [2.653, 6.706, 22.796], [3.952, 1.451, 22.429], [1.488, 6.667, 19.219], [6.866, 6.542, 15.066], [6.536, 10.203, 21.328], [0.169, 8.456, 21.041], [1.457, 3.456, 19.007], [6.901, 3.329, 19.255], [3.285, 8.379, 14.761], [3.74, 6.648, 18.0], [9.201, 1.457, 22.432], [2.868, 4.9, 18.774], [0.17, 1.46, 21.042], [2.698, 4.951, 20.843], [1.283, 6.705, 21.325], [1.743, 8.145, 17.014], [4.82, 5.527, 11.928], [0.168, 4.955, 21.039], [2.146, 5.99, 11.605], [2.592, 5.448, 14.425], [7.199, 1.467, 14.47], [5.633, 6.69, 17.646], [8.434, 2.528, 14.884], [4.95, 6.45, 15.687], [8.816, 9.249, 11.876], [6.792, 8.284, 17.059], [1.022, 6.018, 13.101], [9.551, 3.782, 13.97], [3.771, 1.218, 14.444], [0.616, 1.408, 16.774], [1.371, 9.905, 18.973], [7.11, 10.486, 15.357], [5.688, 2.323, 14.649], [7.528, 0.801, 12.943], [4.438, 8.68, 13.56], [7.759, 9.326, 13.677], [7.977, 0.356, 11.074]]}, "structure_after_r2SCAN": {"cell_angstrom": [10.5, 10.5, 28.0], "elements": "O O O O O Si Si Si Si O Si Si O O O O O O O O Si Si O O Si Si O O O O Si O O Si Si O O Si O O Si Si Si Si O Si O O O O O O Si Si O O O Si O O O O O Si O O O O O Si O O Hf O Hf Hf Hf Hf O O O O O O O O O O O Hf O O O O O O O O O O O O O O Hf Hf Hf O O O O O Hf Hf Hf O O O O O Hf Hf Hf Hf Hf Hf O Hf O Hf Hf O O O O O Hf Hf O O Hf O O O O O V Mg O O O O Mg Mg Mg O O O O O V Mg Mg", "tags": "0110100111100100111001010110001111000011111110111000011100000000001110012211112111212112212221211212122112122121212112121221222211221111212221121111111111111111111", "positions_angstrom": [[1.5, 6.109, 8.477], [2.316, 1.108, 12.042], [0.927, 9.611, 11.164], [9.453, 1.032, 5.15], [0.033, 7.719, 12.672], [4.208, 8.184, 6.155], [9.647, 2.476, 5.945], [10.052, 7.921, 14.297], [10.143, 8.617, 11.328], [3.561, 9.738, 10.452], [7.422, 3.998, 9.421], [3.072, 6.487, 8.344], [7.533, 4.379, 7.846], [9.942, 4.632, 12.212], [8.498, 3.562, 5.532], [2.8, 2.696, 7.469], [2.005, 1.144, 9.653], [0.928, 3.225, 10.583], [3.631, 7.793, 12.111], [9.347, 2.106, 7.508], [7.524, 4.675, 6.26], [10.053, 4.133, 10.659], [7.769, 8.031, 7.589], [2.408, 3.395, 12.721], [6.704, 9.218, 7.619], [0.03, 6.645, 8.832], [8.446, 7.607, 14.304], [3.265, 4.152, 5.385], [8.193, 6.123, 5.876], [9.105, 8.671, 5.349], [2.264, 2.644, 11.318], [3.748, 2.761, 10.55], [9.153, 0.529, 9.62], [5.346, 2.434, 10.662], [9.963, 10.041, 5.662], [0.976, 9.902, 5.142], [5.645, 8.907, 6.434], [2.952, 1.328, 8.334], [5.741, 0.796, 10.763], [0.589, 3.525, 14.705], [6.22, 4.838, 11.944], [3.519, 6.365, 11.286], [2.176, 0.004, 10.833], [2.125, 3.787, 14.255], [9.913, 5.298, 9.509], [2.338, 2.895, 5.913], [3.114, 2.848, 15.12], [3.836, 6.706, 9.742], [6.971, 5.159, 10.509], [3.351, 7.867, 7.508], [0.69, 3.065, 5.78], [9.98, 10.101, 7.284], [4.397, 5.188, 6.023], [4.924, 10.256, 9.746], [5.922, 9.178, 9.103], [5.965, 3.208, 11.934], [5.934, 4.643, 5.82], [2.359, 10.478, 5.757], [3.961, 5.355, 7.591], [3.424, 9.337, 5.335], [2.252, 0.192, 7.389], [2.692, 1.472, 5.162], [4.458, 0.77, 8.598], [8.807, 7.499, 6.482], [10.143, 7.243, 7.345], [4.354, 6.725, 5.408], [10.218, 7.77, 9.952], [8.702, 3.29, 10.19], [6.184, 2.928, 9.381], [9.003, 0.622, 8.065], [7.481, 0.161, 7.636], [4.442, 10.248, 13.113], [3.802, 4.766, 22.078], [4.952, 3.015, 22.502], [7.972, 8.158, 18.336], [2.838, 6.63, 15.671], [0.158, 9.857, 16.895], [5.697, 9.935, 16.865], [10.202, 3.025, 22.506], [5.994, 8.104, 13.661], [4.228, 9.028, 17.754], [9.122, 2.818, 18.043], [2.51, 3.023, 22.453], [-0.119, 9.391, 14.824], [5.272, 4.766, 20.689], [9.098, 6.377, 18.652], [9.494, 4.786, 16.651], [5.271, 8.268, 20.686], [10.198, 10.024, 22.501], [4.812, 2.477, 16.341], [7.756, 10.022, 22.452], [7.798, 8.272, 20.495], [5.273, 1.269, 20.684], [0.346, 6.638, 14.899], [2.507, 10.02, 22.449], [9.003, 10.259, 17.994], [1.656, 5.025, 16.694], [2.551, 1.275, 20.494], [6.415, 1.433, 17.002], [2.549, 8.273, 20.489], [7.033, 5.202, 13.313], [4.949, 10.018, 22.499], [4.946, 6.516, 22.501], [6.92, 5.282, 16.521], [2.598, 8.285, 18.45], [1.137, 10.024, 20.976], [0.29, 3.122, 16.897], [7.8, 4.77, 20.497], [10.198, 6.521, 22.502], [4.191, 3.72, 17.711], [7.755, 6.525, 22.452], [4.176, 0.632, 16.036], [6.39, 3.019, 20.977], [7.828, 1.374, 18.456], [1.14, 3.025, 20.978], [9.443, 8.09, 16.931], [6.616, 6.524, 18.876], [7.802, 1.274, 20.496], [6.616, 9.95, 18.737], [7.759, 3.022, 22.454], [0.038, 6.432, 17.193], [3.799, 8.268, 22.075], [9.05, 8.271, 22.08], [7.946, 4.711, 18.226], [6.386, 6.518, 20.977], [9.053, 4.771, 22.081], [2.505, 6.523, 22.445], [3.805, 1.268, 22.077], [1.329, 6.499, 18.878], [6.754, 6.494, 14.889], [6.388, 10.02, 20.976], [0.021, 8.273, 20.69], [1.294, 3.278, 18.648], [6.751, 3.143, 18.902], [3.279, 8.424, 14.726], [3.572, 6.481, 17.689], [9.053, 1.274, 22.081], [2.693, 4.727, 18.441], [0.023, 1.277, 20.69], [2.55, 4.768, 20.492], [1.135, 6.522, 20.974], [1.564, 7.996, 16.715], [4.768, 5.527, 11.919], [0.021, 4.772, 20.688], [2.058, 5.814, 11.394], [2.468, 5.367, 14.16], [7.159, 1.426, 14.387], [5.453, 6.514, 17.359], [8.374, 2.483, 14.867], [4.813, 6.343, 15.376], [8.72, 9.246, 11.743], [6.658, 8.073, 16.674], [0.905, 5.922, 12.876], [9.301, 3.952, 13.959], [3.598, 1.155, 14.118], [0.492, 1.235, 16.456], [1.252, 9.759, 18.667], [7.028, 10.332, 15.116], [5.633, 2.266, 14.44], [7.556, 0.874, 12.841], [4.349, 8.626, 13.427], [7.665, 9.275, 13.494], [7.955, 0.425, 11.004]]}, "run_times": ["melt and quench of 2 cells with the learned potential PET-MAD, 64 runs (163 atoms): 3,228 to 6,364 s each on 4 vCPUs (AMD EPYC, Intel Xeon).", "r²SCAN relaxation, 128 runs (163 atoms): 107 to 753 s each on 16 vCPUs (AMD EPYC, Intel Xeon).", "HSE06 single point, 4 runs (163 atoms): 547 to 902 s each on 16 vCPUs (AMD EPYC, Intel Xeon)."]}